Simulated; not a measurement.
{"film": "amorphous Ga–Zn oxide (Ga:Zn = 5:1)", "defect": "one added H", "method": "Plane-wave PAW DFT in VASP 6.6.1, with the potentials In_d, Ga_d_GW, Zn, O and H, at 450 eV, in a periodic amorphous cell of about 72 metal atoms, made self-consistent at the one k-point (¼, ¼, ¼). Each run begins with a rough one in PBEsol, which in a charged cell gives a BRMIX warning, as it starts from neutral atoms. Every run is a single point at a structure that r²SCAN relaxed in our DFT code, in a cell that a learned potential had quenched. A defect's structure is a minimum from a search about one site. It needn't be the lowest there, nor its charge the stable one. The cell has one defect for about 100 O, and a uniform background cancels any charge. Its O are matched to the perfect film's by the least movement, which also names any vacant site, and a distance from the defect is from the nearest of that site and its H. r²SCAN and LAK are meta-GGAs, and HSE06 is a screened hybrid. A quadrupole coupling, as NMR sees it, is C_Q = eQV_zz/h, where V_zz is the largest principal value in size of the electric field gradient at the nucleus, with the atoms at rest and no spin. η is that tensor's asymmetry, from 0 to 1, and near 1 the sign of C_Q means little. Q is 2.85783 for ²H, −25.58 for ¹⁷O, 772 for ¹¹⁵In, 107 for ⁷¹Ga and 122 for ⁶⁷Zn, in mb (Pyykkö, Mol. Phys. 116, 1328, 2018), the last good to 8%. The cores are frozen, so their polarisation is left out. The atoms described are any H, any hydroxyl's O, the nearest metal to any H on metal and, where electrons are trapped, the nearby metal or pair of metals whose spheres gain most s electrons in r²SCAN. Beside an H, those must also match the metals that hold the electrons in our DFT code. If that leaves no O or no metal, the most changed one is added, which is that within 4 Å whose 1s level the defect moves most, up or down. In, Ga and Zn count as bonded to O within 2.65, 2.35 and 2.5 Å, and to H within 2.45, 2.2 and 2.25, and H to O within 1.3.", "film's_making": "The film is modelled by 8 cubic, periodic and stoichiometric cells of 174 atoms, with no surface and no hydrogen of their own. A learned potential cooled each from a melt, at 10 K/ps from 1,900 to 700 K, at no pressure. r²SCAN relaxed the cells to zero pressure, though a cube keeps a shear stress of about 1 GPa, and aged them: it put a vacancy (neutral, and +2) or a proton at each O, or a hydride beside each metal atom, relaxed, undid that and relaxed again, and kept any form that was over 0.04 eV lower with no O–O or metal–metal bond. A wider search can still find lower ones. A sputtered or ALD film isn't made so, and its structure may differ.", "known_errors": "Against PySCF's r²SCAN with all electrons in 11 small molecules, the gradients at In, Ga and Zn were on average 10 to 12% too small with the usual potentials, and 2 to 4% with semicore ones, which free the next s and p shells. With either they were about 4% too small at O, and 3% too large at H. In four cells of amorphous InGaZnO₄, semicore potentials raised In's by 10%, Ga's by 9% and Zn's by 4%. No value here is corrected for that. In five defects' cells with the usual potentials, a cutoff of 600 eV or four k-points moved an element's in r²SCAN by under 1% on average. No larger cell was tried, and no second code has repeated a film.", "lab_check": "Against seven measured couplings of Zn, Ga and O in crystalline oxides and hydroxides, r²SCAN's median miss was 20%, which misses our bar of 15%, LAK's 20% and HSE06's 18%. r²SCAN's were 20 to 26% too small at three Ga, 43% at the one Zn, and up to 17% too large at three O. With semicore potentials, which we tried afterwards, its median miss was 18%. We found none at In or H, or in a film.", "series": "Quadrupole couplings: added H atoms in amorphous Ga–Zn oxide (Ga:Zn = 5:1)", "cell": {"name": "cell 8, site 146", "atoms_with_no_defect": "Ga60 Zn12 O102", "side_Å": 12.8, "film's_density_g/cm³": 5.2}, "charge": "−1", "hydrogen_is": "H on metal", "atoms_within_4_Å_of_the_defect_or_described_below,_by_their_numbers_in_this_cell,_xyz_in_Å": "H 174: 0.00 0.00 0.00; Ga 47: -1.03 0.06 1.15; Zn 67: 0.83 0.74 -1.73; O 130: 2.01 -0.81 -0.78; O 81: -0.54 -0.67 -2.30; Ga 41: -1.68 -1.52 -1.12; O 121: -0.90 1.78 1.67; O 136: -0.53 -2.56 -0.06; O 76: -2.60 -0.50 0.16; O 139: 1.80 0.30 2.02; O 146: -0.03 2.49 -1.31; Ga 39: 1.22 -2.44 -0.74; O 144: -0.94 -1.23 2.48; Ga 11: 2.89 0.11 0.51; Zn 68: 0.91 2.02 2.30; O 96: 2.92 1.71 -0.40; Ga 19: -1.21 -2.91 1.68; Ga 24: 0.69 3.74 -0.25; O 109: -2.77 2.59 -0.49; Ga 35: -2.23 2.94 1.23; O 112: 2.40 1.12 -2.94", "about_this_form": ["This form came from a search for H on metal, which usually isn't the lowest at this charge: in r²SCAN a hydroxyl beside a metal–metal bond is often lower."], "nuclei": [{"nucleus": "²H of atom 174", "is": "an H on metal", "neighbours_(and_how_many_O_each_metal_has)": "Ga at 1.55 Å (3 O), Zn at 2.06 Å (4 O); nearest O at 2.30 and 2.46 Å", "C_Q_MHz": {"r²SCAN": 0.087, "LAK": 0.09, "HSE06": 0.088}, "η": {"r²SCAN": 0.07, "LAK": 0.07, "HSE06": 0.06}}, {"nucleus": "¹⁷O of atom 76", "is": "the most changed O within 4 Å", "neighbours_(and_how_many_O_each_metal_has)": "Ga at 1.88 Å (4 O), Ga at 1.94 Å (3 O), Ga at 1.94 Å (5 O), Zn at 2.47 Å (5 O)", "from_the_defect_Å": 2.66, "in_the_perfect_film": "Ga at 1.87 Å (4 O), Ga at 1.88 Å (5 O), Ga at 2.19 Å (6 O)", "moved_from_there_Å": 0.19, "in_the_perfect_film_in_r²SCAN": {"C_Q_MHz": 4.3, "η": 0.81}, "C_Q_MHz": {"r²SCAN": 3.9, "LAK": 3.78, "HSE06": 3.97}, "η": {"r²SCAN": 0.27, "LAK": 0.25, "HSE06": 0.29}}, {"nucleus": "⁷¹Ga of atom 47", "is": "the nearest metal to an H on metal", "neighbours": "O at 1.80, 1.86 and 1.94 Å; H at 1.55 Å; nearest metal Ga at 2.84 Å", "from_the_defect_Å": 1.55, "in_the_perfect_film": "O at 1.87, 1.89, 2.07, 2.12, 2.13 and 2.19 Å; nearest metal Ga at 2.87 Å", "moved_from_there_Å": 1.63, "in_the_perfect_film_in_r²SCAN": {"C_Q_MHz": -17.8, "η": 0.79}, "C_Q_MHz": {"r²SCAN": 26.3, "LAK": 26.2, "HSE06": 26.9}, "η": {"r²SCAN": 0.37, "LAK": 0.38, "HSE06": 0.36}}], "other_atoms_within_4_Å": {"columns": "the atom (and its neighbours), its distance from the defect in Å, C_Q in MHz in the perfect film in r²SCAN, the same here in r²SCAN, LAK and HSE06, and η here in r²SCAN", "rows": ["Zn 67 (4 O and 1 H, was 4 O) 2.06 23.2 20.8 21.3 20.9 0.18", "O 130 (Ga2Zn) 2.30 5.23 5.17 4.88 5.30 0.80", "O 81 (Ga2Zn) 2.46 5.55 5.39 5.18 5.49 0.28", "Ga 41 (4 O) 2.53 11.5 12.7 12.7 13.1 0.22", "O 121 (Ga2Zn) 2.61 5.42 5.90 5.55 6.06 0.38", "O 136 (Ga3) 2.61 5.18 5.15 4.80 5.33 0.19", "O 139 (Ga2Zn) 2.72 5.67 5.40 5.05 5.53 0.16", "O 146 (Ga2Zn) 2.81 5.66 5.96 5.59 6.11 0.10", "Ga 39 (4 O) 2.82 -9.6 12.2 12.3 12.8 0.92", "O 144 (Ga3) 2.92 4.17 5.10 4.75 5.32 0.50", "Ga 11 (4 O) 2.94 -15.5 -15.1 -15.1 -15.7 0.65", "Zn 68 (4 O) 3.19 13.3 9.8 10.0 9.9 0.28", "O 96 (Ga3) 3.41 3.67 3.52 3.28 3.68 0.66", "Ga 19 (5 O) 3.57 10.9 -17.5 -17.7 -18.1 0.29", "Ga 24 (4 O) 3.81 -18.4 20.1 20.3 21.1 0.96", "O 109 (Ga2Zn) 3.82 6.13 6.30 5.89 6.47 0.50", "Ga 35 (4 O) 3.89 38.9 20.9 21.1 21.5 0.91", "O 112 (Ga2Zn) 3.95 5.67 5.73 5.37 5.88 0.41"]}, "run_times": ["r²SCAN ground state, with core levels and field gradients, in VASP, 2 runs (174 to 175 atoms): 746 to 838 s each on 16 vCPUs (AMD EPYC, Intel Xeon).", "LAK ground state, with core levels and field gradients, in VASP (175 atoms): 499 s on 16 vCPUs (Intel Xeon).", "HSE06 ground state, with core levels and field gradients, in VASP (175 atoms): 3,655 s on 16 vCPUs (AMD EPYC)."]}